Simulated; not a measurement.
{"formula": "K3InP2", "space_group": "Ibam", "property": "effective masses", "method": {"name": "r²SCAN+rVV10 without spin–orbit coupling or phonons, as the bare bands' conductivity masses, averaged over each edge's carriers at 300 K", "program": "The DFT code and BoltzTraP2 26.3.1", "known_error": "In our tests against HSE06 with spin–orbit coupling, r²SCAN's mean masses were 8% off for the electrons of 12 semiconductors and 13% off for the holes of nine, which were mostly too light."}, "notes": ["A carrier's mass is the harmonic mean over directions.", "The distance to the next band is the least at one k-point, among the states within 0.1 eV of the edge.", "The remaining notes are on the crystal's structure and ground state.", "The gap in r²SCAN+rVV10 is typically 20 to 30% too narrow, by our tests."], "values": {"electron_mass_mₑ": 0.21, "electron_masses_by_direction_mₑ": {"along a": 0.19, "along c": 0.21, "along b": 0.22}, "electron_density_of_states_mass_mₑ": 0.2, "effective_density_of_conduction_states_at_300_K_per_cm3": 2.2e+18, "conduction_bottom_at": "Γ", "distance_to_the_next_conduction_band_eV": 1.08, "hole_mass_mₑ": 2.8, "hole_masses_by_direction_mₑ": {"along c": 2.0, "along a": 2.2, "along b": 8.9}, "hole_density_of_states_mass_mₑ": 3.8, "effective_density_of_valence_states_at_300_K_per_cm3": 1.9e+20, "valence_top_at": "Γ", "distance_to_the_next_valence_band_eV": 0.0}, "structure": {"cell": {"a": 7.574, "b": 14.449, "c": 6.754}, "sites": [["K", "4a", 0, 0, 0.25], ["K", "8j", 0.2068, 0.3174, 0], ["In", "4b", 0.5, 0, 0.25], ["P", "8j", 0.1905, 0.5982, 0]], "relaxed_in": "r²SCAN+rVV10", "starting_structure": "a calculated one from the Materials Project"}, "ground_state": {"method": "r²SCAN+rVV10", "program": "dft", "energy_above_hull_meV_per_atom": 0, "magnetic_order": "none"}, "run_times": {"this_property": ["r²SCAN+rVV10 single point with band energies, 6 runs (12 atoms, 32 k-points): from 9 s (bands at 32 k-points) to 34 s (bands at 320 k-points) on 16 vCPUs, summing to 2.2 min.", "r²SCAN+rVV10 single point with band energies (12 atoms, 32 k-points, bands at 1 k-point): 22 s on 4 vCPUs (Intel Xeon).", "BoltzTraP2, band interpolation and Boltzmann transport (12 atoms, 5 bands, 556 irreducible k-points): 16 s on 4 vCPUs (AMD EPYC).", "Together these used 37 vCPU-minutes."]}}